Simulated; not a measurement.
{"formula": "Ca2Mg12In7", "space_group": "P-3", "property": "orbital make-up of the electronic states", "method": {"name": "r²SCAN, with Löwdin's projections of the states", "program": "our DFT code", "known_error": "In our tests on 61 crystals, our DFT code and VASP agreed within 0.05 eV on a centre and 1 point on a share nine times in ten, but another choice of orbitals often changes a share by 10 to 60% of itself, and typically moves a centre by 0.1 eV, or by 0.3 for an early metal's d and 0.7 for a metal's p."}, "notes": ["Our DFT code projects the states on free atoms' orbitals, made orthogonal by Löwdin's method, and our own script averages over energy, so counts and shares are approximate.", "A shell's centre is the mean energy of the middle 80% of its filled states, over all its element's atoms, and its marks are the means around their 10% and 90% points. Its count includes its share of the bonds, so a formally empty shell has one too.", "Energies are from the Fermi level, and states are counted down to −17 eV. A shell may have gaps between its marks, so its centre is a mean and needn't be a level. Weight in a distant band can pull a mark far out, and the centre too.", "Densities of states are of both spins, and are converged to about 5%, except beside narrow peaks and in dips. Those at the Fermi level are averaged over about 0.1 eV, so beside a steep edge they take in its tail.", "The rest of the states lies in shells that aren't named, such as most elements' outer s, or in no orbital, as between the atoms. Most metals' empty p shells aren't projected on, so their neighbours' counts and shares take in part of that weight.", "The empty d shell of Ca is projected on for the shares, and not for the counts.", "The d shell of Ca is wide enough to take in part of the neighbours' states, so its weight at the Fermi level can be too high.", "These states are calculated without spin–orbit coupling, which would split In 5p."], "structure": {"cell": {"a": 12.62, "c": 3.652}, "sites": [["Ca", "2d", "1/3", "2/3", 0.2413], ["Mg", "6g", 0.0689, 0.4489, 0.7492], ["Mg", "6g", 0.0849, 0.2495, 0.2515], ["In", "1a", 0, 0, 0], ["In", "6g", 0.136, 0.7101, 0.7436]], "relaxed_in": "r²SCAN", "starting_structure": "a calculated one from the Alexandria database"}, "values": {"filled_shells": {"In 5s": {"electrons_per_atom": 1.6, "centre_eV": -5.72, "lower_mark_eV": -7.6, "upper_mark_eV": -2.2}, "In 5p": {"electrons_per_atom": 3.6, "centre_eV": -2.21, "lower_mark_eV": -4.9, "upper_mark_eV": -0.5}}, "states_at_the_fermi_level_per_eV_per_atom": 0.34, "mean_states_per_eV_per_atom_in_ranges_from_the_fermi_level": {"−1.5 to 0 eV": 0.39, "−0.3 to 0 eV": 0.34, "0 to 0.3 eV": 0.27, "0 to 1.5 eV": 0.38}, "shares_at_the_fermi_level_percent": {"In 5p": 52, "Ca 3d": 10, "In 5s": 6, "the rest": 32}, "states_at_the_fermi_level_per_eV_per_atom_of_its_element": {"Ca 3d": 0.37, "In 5s": 0.06, "In 5p": 0.54}}, "ground_state": {"method": "r²SCAN", "program": "our DFT code", "energy_above_hull_meV_per_atom": 14, "magnetic_order": "none"}, "notes_on_the_results": {"notes": ["Within 1.5 eV of the Fermi level the density of states, per eV and atom and averaged over about 0.1 eV, is highest (0.55) at +1.10 eV. Within 1.5 eV of the Fermi level it is lowest (0.24) at +0.20 eV."]}, "run_times": {"this_property": ["Our DFT code, r²SCAN single point with density of states, 2 runs (21 atoms, 160 k-points, 648-point k-mesh for the density of states): 71 to 99 s each on 16 vCPUs (AMD EPYC).", "Of these, the runs added for the analysis of the shells (methods run: r²SCAN) used 26 vCPU-minutes.", "Of these, the runs added for the analysis of the Fermi level (methods run: r²SCAN) used 19 vCPU-minutes.", "A calculation may also rest on runs that weren't added for it."]}}